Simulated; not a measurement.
{"formula": "Li2ScUS4", "space_group": "P2/m", "property": "magnetic ground state among collinear orders", "method": {"name": "r²SCAN", "program": "dft", "known_error": "On compounds of Ce, Yb and the actinides in our tests, it told rightly whether a magnet has a net moment or is an antiferromagnet in 29 of 41, and gave moments to 30 of 43 that have no magnetic order. Its competing phases and elements may have used any of our builds. Put on one zero, their energies agreed within 0.13 meV per atom in nine of ten, but about one magnetic run in fifty ended in another state."}, "notes": ["The moments are spins alone, and a site's is that within a sphere whose radius is about 0.4 of its atom's shortest bond.", "The values with spin–orbit coupling rest on a further run, with no atom moved and the spins started along c. All the others leave it out. A small change in an actinide's spin doesn't show that the coupling matters little.", "The polarisation is averaged over about 0.1 eV.", "A partly filled 5f shell has several states in r²SCAN, and a calculation can end in one that is up to 0.1 eV per atom above the lowest, with another gap and another ranking of the magnetic orders.", "The moments on uranium are the spins alone, without the orbital moment, which opposes the spin and is usually as large or larger. The real moments on uranium, and their order, may be quite different, or they may vanish.", "r²SCAN can give a metal moments that are too large, or that the real one lacks, and can choose the wrong order."], "caution": "Some of these results are doubtful; see the notes after them.", "structure": {"cell": {"a": 6.684, "b": 3.819, "c": 6.547, "beta": 109.99}, "sites": [["Li", "1a", 0, 0, 0], ["Li", "1e", 0.5, 0.5, 0], ["Sc", "1f", 0, 0.5, 0.5], ["U", "1g", 0.5, 0, 0.5], ["S", "2m", 0.235, 0, 0.7437], ["S", "2n", 0.2322, 0.5, 0.2478]], "relaxed_in": "r²SCAN", "starting_structure": "a calculated one from the Alexandria database"}, "values": {"magnetic_order": "ferromagnetic", "kind_of_order_is_decided_in_this_method": false, "net_moment_μB_per_formula_unit": 3.0, "magnetisation_T": 0.22, "site_moments_μB": {"Sc": 0.12, "U": 2.36}, "spin_polarisation_at_fermi_level_percent": 82, "with_spin_orbit": {"sizes_of_spin_moments_μB": {"U": 2.22}, "net_spin_moment_μB_per_formula_unit": 2.87}, "without_it_on_the_same_k_points": {"sizes_of_spin_moments_μB": {"U": 2.36}, "net_spin_moment_μB_per_formula_unit": 2.99}, "list_of_orders": [{"order": "parallel spins", "energy_meV_per_magnetic_atom": 0}, {"order": "spins opposed in none of the U–U pairs at 3.82 Å, all at 6.54 Å and none at 6.71 Å", "energy_meV_per_magnetic_atom": 0.3}, {"order": "spins opposed in none of the U–U pairs at 3.82 Å, none at 6.54 Å and all at 6.71 Å", "energy_meV_per_magnetic_atom": 6.0}, {"order": "spins opposed in none of the U–U pairs at 3.82 Å, all at 6.54 Å and all at 6.71 Å", "energy_meV_per_magnetic_atom": 6.6}, {"order": "spins opposed in all of the U–U pairs at 3.82 Å, all at 6.54 Å and none at 6.71 Å", "energy_meV_per_magnetic_atom": 92}]}, "ground_state": {"method": "r²SCAN", "program": "dft", "energy_above_hull_meV_per_atom": 46}, "notes_on_the_results": {"notes": ["By their coarse meshes of k-points, the list's energies can be several meV off.", "The magnetic order is undecided, since the lowest states are too close to rank with confidence. One of them has opposed spins and no net moment, and the values are for another.", "This is the lowest state found from ten collinear starts. The list's distances and energies, per U, are from rougher runs with fewer k-points, on the structure relaxed from parallel spins. With the two compared states relaxed and with the full k-points, the best other state lies 1.7 meV per U higher. The list leaves out further states, from +70 up.", "The minority spin has a gap of 2.51 eV, with the Fermi level within 0.05 eV of its upper edge. r²SCAN puts the filled 5f levels of uranium too high and the empty ones too low, which can close a gap, and then makes its magnetic order and spin polarisation unreliable."]}}